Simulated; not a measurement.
{"formula": "NbFeSb", "space_group": "F-43m", "property": "point defect", "of": {"defect": "Fe vacancy"}, "method": {"name": "r²SCAN supercell at one k-point, searched from several starting structures in PBEsol, corrected for its size, and set against HSE06's band edges", "program": "VASP 6.6.1, with our DFT code for the band edges and the permittivity, and pydefect 0.10.1 for the correction"}, "caution": "Some of these results are doubtful; see the notes after them.", "structure": {"cell": {"a": 5.925}, "sites": [["Nb", "4a", 0, 0, 0], ["Fe", "4c", 0.25, 0.25, 0.25], ["Sb", "4b", 0.5, 0.5, 0.5]], "relaxed_in": "r²SCAN", "starting_structure": "a calculated one from the Materials Project"}, "values": {"host_band_gap_eV": 1.26, "stable_charges": [2, 1, 0], "further_charges_may_be_stable": true, "transition_levels": [{"charges": "+2/+1", "above_valence_band_eV": 1.25, "below_conduction_band_eV": 0.01, "kind": "shallow donor"}, {"charges": "+1/0", "above_valence_band_eV": 1.26, "below_conduction_band_eV": 0.0, "kind": "shallow donor"}], "formation_energy_with_fermi_level_at_valence_band_top_eV": {"+2": 0.08, "+1": 1.33, "0": 2.59}, "formation_energy_with_fermi_level_in_mid_gap_eV": 1.34, "growth_for_these_energies": {"favours_the_defect": "most", "chemical_potentials_from_elements_at_0_K_eV": {"Fe": -0.06}, "in_equilibrium_with": ["solid NbSb₂ from the Materials Project", "solid Nb₅Sb₄ from the Materials Project"]}, "opposite_growth": {"chemical_potentials_from_elements_at_0_K_eV": {"Fe": 0.0}, "in_equilibrium_with": ["elemental Fe"], "adds_to_formation_energy_eV": 0.06}}, "ground_state": {"method": "r²SCAN", "program": "our DFT code", "energy_above_hull_meV_per_atom": 0, "magnetic_order": "none"}, "notes_on_the_results": {"notes": ["Charges from +4 to −2 were calculated, in a supercell of 48 atoms whose images lie 10.3 Å apart. There, at one mean-value k-point, away from Γ, VASP relaxed 15 defect structures with PBEsol, and then, with r²SCAN, the best at each charge that the defect held. A relaxation stops, often at its first step in the second functional, once it is predicted to gain under 4 meV more in the first or 8 meV in the second, and that gain is counted. One that runs out of steps may have up to 50 meV left. The size correction (after Kumagai and Oba) uses a static permittivity of 41.", "Aligned by the mean electrostatic potential, HSE06's valence-band top lies 0.39 eV below r²SCAN's, and its conduction-band bottom 0.14 eV above r²SCAN's, whose gap is 0.73 eV with the supercell's settings. These values leave out spin–orbit coupling, which hardly changes the ground state's gap. Unless it is said below, a deep level stays put while those edges move, so its depth changes by that edge's shift.", "The level (+2/+1) is shallow: no deeper state of its electron was found by a search that began in PBEsol, and a hydrogen-like model with a calculated band mass of 0.33 free-electron masses binds it by roughly 0.011 eV. The level (+1/0) is shallow: no deeper state of its electron was found by a search that began in PBEsol, and a hydrogen-like model with a calculated band mass of 0.33 free-electron masses binds it by under 0.01 eV. At a charge of +4 the hole has a wide orbital made of the band's own states, so that hole's energy is counted from the valence-band top, and moves with it from r²SCAN to HSE06. It isn't clear whether one of its orbitals shifts with a band edge from r²SCAN to HSE06, which leaves its deepest level (between 0.01 and 0.41 eV from the nearer band edge) unsettled.", "At a charge of +2, its 4 nearest Nb (at first 2.57 Å away) move about 0.05 Å inwards, and its 4 nearest Sb (at first 2.57 Å away) move by under 0.05 Å on average. At a charge of +4, with two unpaired electrons, its 4 nearest Nb (at first 2.57 Å away) move about 0.05 Å inwards, and its 4 nearest Sb (at first 2.57 Å away) move by under 0.05 Å on average.", "At a charge of +4 the defect can capture an electron from the conduction-band bottom, which frees 0.93 eV. Its luminescence isn't settled, since its level (+4/+3) turns on whether one of its orbitals moves with a band edge, which is in doubt, so these numbers are only for information. The atoms then move, by 0.4 amu^½ Å in mass-weighted distance, and give 0.15 eV to phonons, so the emission peaks at 0.78 eV. By the forces that set off that motion, the phonons' mean energy is 9 meV, and so the Huang–Rhys factor is 17. That makes the band 0.09 eV wide at half its height in the cold, and 0.21 eV at 300 K. The two states' parabolas cross 1.00 eV up, which is the classical barrier to capture without light. Any error in HSE06's gap passes into these energies. This capture is at the level (+4/+3), 0.33 eV above the valence-band top and 0.93 eV below the conduction-band bottom. That isn't among the levels above, since the state at a charge of +3 misses being stable by 0.16 eV where it comes nearest. In that state, with one unpaired electron and 60% of the atoms' spin on four Fe, its 4 nearest Nb (at first 2.57 Å away) move about 0.05 Å inwards, and its 4 nearest Sb (at first 2.57 Å away) move by under 0.05 Å on average.", "This method can miss carriers that trap themselves on low-spin Co in its oxides, so it may miss one on Fe here, and a shallow level may in truth be deep. No search was made for a distortion that traps its electron on the host's atoms, and one so light is taken to stay free.", "The energy at a charge of +4 turns on whether one of its orbitals shifts with a band edge from r²SCAN to HSE06, so neither that nor its levels are settled. Whether a charge more positive than +2 is stable isn't known, since that turns on an energy that this method can't give.", "These numbers aren't settled, and are only for information. With the Fermi level at the valence-band top, the formation energy came out at −0.28 eV at a charge of +4 and 0.06 eV at +3. Counted from the valence-band top, the runs put the level (+4/+2) at 0.18 eV.", "Each charge's spin was chosen at a k-point that splits degenerate levels, and in PBEsol unless another came close there, so a higher one may be the true one. HSE06 may make the gap of a non-magnetic compound of Fe far too wide, as it does pyrite's by over 1 eV, so levels may lie nearer one edge or both than is given. The edges' error also passes into the formation energies of charged states, and of those with a shallow or localised carrier.", "The remaining notes are on the crystal's structure and ground state.", "Without spin–orbit coupling, a narrow gap in r²SCAN of a compound of Sb, Te, Hg or Tl can be too wide as well as too narrow."], "on_the_method": {"known_error": "This sort of defect wasn't checked systematically, but donors' levels deeper than 0.1 eV were 0.4 eV from measured ones on average, and anion vacancies' 0.6 eV; formation energies were 0.5 eV off for Schottky and Frenkel pairs, nearly all in halides, and a like calculation of neutral oxygen vacancies was 0.8 eV off."}}, "run_times": {"this_property": ["Our DFT code, r²SCAN single point (3 atoms, 6×6×6 k-mesh): 4 s on 4 vCPUs (AMD EPYC).", "Our DFT code, HSE06 single point with band energies (3 atoms, 7×7×7 k-mesh, bands at 4 k-points): 35 s on 16 vCPUs (AMD EPYC).", "Our DFT code, r²SCAN single point with band energies (3 atoms, 7×7×7 k-mesh, bands at 4 k-points): 4 s on 4 vCPUs (AMD EPYC).", "Our DFT code, r²SCAN DFPT Γ-point phonons, permittivity and Born charges with their ground state (3 atoms, 432 k-points, further k-points of its own for the field's response): 15 s on 4 vCPUs (AMD EPYC).", "pydefect, finite-size charge corrections, 18 runs: 2 to 3 s each on 4 vCPUs (AMD EPYC), summing to 42 s.", "Its runs, timed or not, include those on the perfect crystal, and any on an element, but not those behind its hull of competing phases."]}}